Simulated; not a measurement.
{"formula": "RbGd2CuS4", "space_group": "Cmcm", "property": "electric field gradients and quadrupole couplings", "method": {"name": "r²SCAN", "program": "dft", "known_error": "In our tests on 74 crystals, none a known magnet or with a U, 83 quadrupole couplings lay typically 10% from the measured ones, but small ones can be far off, and in four salts with nearly degenerate d orbitals Fe's Mössbauer splittings were mostly 1.6 to 3 times too large."}, "notes": ["The gradients are for atoms at rest. Vzz is the tensor's principal value of largest size. A coupling is the size of eQVzz/h, for the isotope's tabulated quadrupole moment Q (Stone, IAEA, INDC(NDS)-0833, 2021). A site's number counts its element's sites in the structure's order.", "Spin–orbit coupling is left out, which can move the gradients at and beside Gd. In our tests it moved some heavy elements' by next to nothing, and Bi's in Bi₂Se₃ by over half.", "The gradient at Gd is less sure than the known error says: in our tests on three metals, Gd's was 0.4 to 1.6 times the measured one.", "The gradients are those of the magnetic state, whose order, uneven filling of the orbitals or slight distortion can give a site a gradient or an asymmetry that the structure's symmetry forbids. Where it makes a site's atoms differ, the largest is given. An NQR line leaves out the hyperfine field of that order, which would split it.", "The remaining notes are on the crystal's structure and ground state.", "The gap in r²SCAN is typically 20 to 30% too narrow, by our tests.", "r²SCAN can choose the wrong magnetic order, or give one to a crystal that really has none."], "structure": {"cell": {"a": 4.009, "b": 13.836, "c": 13.821}, "sites": [["Rb", "4c", 0, 0.1062, 0.25], ["Gd", "8f", 0, 0.3656, 0.0613], ["Cu", "4c", 0, 0.8339, 0.25], ["S", "4a", 0, 0, 0], ["S", "4c", 0, 0.423, 0.25], ["S", "8f", 0, 0.2601, 0.6103]], "relaxed_in": "r²SCAN", "starting_structure": "a measured one from the Crystallography Open Database"}, "values": {"sites": {"Rb": {"Vzz_1e21_V_per_m2": -1.99, "asymmetry": 0.0, "isotope": "87Rb", "quadrupole_coupling_size_MHz": 6.44, "highest_NQR_line_MHz": 3.22}, "Gd": {"Vzz_1e21_V_per_m2": 2.43, "asymmetry": 0.02, "isotope": "155Gd", "quadrupole_coupling_size_MHz": 74.7, "highest_NQR_line_MHz": 37.4}, "Cu": {"Vzz_1e21_V_per_m2": -2.57, "asymmetry": 0.61, "Vzz_axis": "along a", "isotope": "63Cu", "quadrupole_coupling_size_MHz": 13.7, "highest_NQR_line_MHz": 7.24}, "S1": {"Vzz_1e21_V_per_m2": -1.92, "asymmetry": 0.77, "isotope": "33S", "quadrupole_coupling_size_MHz": 3.22, "highest_NQR_line_MHz": 1.76}, "S2": {"Vzz_1e21_V_per_m2": 5.29, "asymmetry": 0.27, "isotope": "33S", "quadrupole_coupling_size_MHz": 8.88, "highest_NQR_line_MHz": 4.49}, "S3": {"Vzz_1e21_V_per_m2": 3.58, "asymmetry": 0.29, "isotope": "33S", "quadrupole_coupling_size_MHz": 6.01, "highest_NQR_line_MHz": 3.05}}}, "ground_state": {"method": "r²SCAN", "program": "dft", "energy_above_hull_meV_per_atom": 0, "magnetic_order": "antiferromagnetic"}, "notes_on_the_results": {"notes": ["By Löwdin's projections, Cu's d orbitals hold 9.77 electrons, and dxy + dx²−y² − (dxz + dyz)/2 − dz² is −0.02, with z along the axis of Vzz. These counts move charge from anions to cations, so they compare only between sites with like neighbours, and to about 0.03 electron. A positive imbalance makes Vzz more positive, but uneven p orbitals, which aren't counted, often outweigh it."]}, "run_times": {"this_property": ["r²SCAN single point with electric field gradients (16 atoms, 96 k-points, spin-polarised): 54 s on 16 vCPUs (AMD EPYC).", "r²SCAN single point (16 atoms, 96 k-points, spin-polarised): 87 s on 16 vCPUs (AMD EPYC).", "Together these used 38 vCPU-minutes."]}}